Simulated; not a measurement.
{"formula": "NaSeF5", "space_group": "Pnma", "property": "refractive index and optical absorption", "method": {"name": "r²SCAN by independent particles, moved to HSE06's gap, without excitons, local fields, phonons or spin–orbit coupling", "program": "dft", "known_error": "In our tests on 54 crystals with direct gaps over 1.2 eV, it missed the refractive index measured below the gap by 3% on average, while Abbe numbers were about a quarter too high, and absorption near the edge was often only half the measured."}, "notes": ["The onsets rest on HSE06's gap, which is too narrow in such halides, and leave out excitons, which lower a real edge and so take back part of that error. In our tests on five, that gap lay from 1.5 eV under the measured edge of absorption to 0.3 above it.", "Coordinates of k are in the reciprocal axes of the conventional cell.", "The remaining notes are on the crystal's structure and ground state.", "The gap of a halide in r²SCAN is typically 25 to 35% too narrow, by our tests."], "values": {"refractive_index_at_long_wavelengths": 1.5, "electronic_permittivity": 2.26, "refractive_index_at_589_nm": 1.52, "refractive_index_at_589_nm_by_polarisation": {"along a": 1.55, "along b": 1.56, "along c": 1.44}, "birefringence_at_long_wavelengths": 0.111, "birefringence_at_589_nm": 0.118, "abbe_number": 51, "onset_of_direct_absorption_at_1_per_μm_eV": 7.0, "onset_above_band_gap_eV": 0.03, "onset_of_direct_absorption_at_10_per_μm_eV": 7.03, "direct_absorption_at_589_nm_per_μm": 0, "efficiency_of_an_ideal_solar_cell_0.5_μm_thick_by_direct_absorption_percent": 0.0}, "structure": {"cell": {"a": 9.824, "b": 5.753, "c": 7.228}, "sites": [["Na", "4c", 0.0036, 0.25, 0.1689], ["Se", "4c", 0.2695, 0.25, 0.8684], ["F", "4c", 0.3114, 0.25, 0.1023], ["F", "8d", 0.1003, 0.5259, 0.3522], ["F", "8d", 0.1405, 0.0257, 0.9488]], "relaxed_in": "r²SCAN", "starting_structure": "a guess, made by putting other elements into another crystal's structure, and relaxing or resizing it with learned potentials"}, "ground_state": {"method": "r²SCAN", "program": "dft", "energy_above_hull_meV_per_atom": 0, "magnetic_order": "none"}, "notes_on_the_results": {"notes": ["Every transition is moved up by 1.17 eV, which makes the least direct gap 7.00 eV, as in HSE06. The band gap in HSE06 is 6.97 eV, and without phonons nothing is absorbed between the two.", "The transition across r²SCAN's least direct gap, at a point near k = (0, 0, 0.17), is weak: its Kane energy 2|p|²/m is 0.52 eV, as a mean over polarisations (0.00 along a, 0.00 along b and 1.6 along c). The first transition at that point whose mean Kane energy is 1 eV or more lies 0.81 eV higher. But absorption is strong just above that gap, so the transition across the least direct gap doesn't describe the edge.", "The polarisations' onsets lie close together: their spread, from where one reaches 1 per μm to where all do, is 0.06 eV.", "Up to 14 eV, the mean ε₂, smoothed by 0.1 eV, has 5 peaks, of which the lowest in energy and the most prominent are 1.3 at 7.2 eV, 5.7 at 8.6 eV, 3.1 at 11.5 eV and 4.6 at 12.9 eV."]}, "run_times": {"this_property": ["HSE06 single point with band energies (28 atoms, 18 k-points, bands at 9 k-points): 38 s on 16 vCPUs (Intel Xeon).", "r²SCAN single point with independent-particle optics (28 atoms, 54 k-points, 213 bands, k·p interpolation between the k-points): 2.0 min on 4 vCPUs (Intel Xeon).", "r²SCAN single point with independent-particle optics (28 atoms, 54 k-points, 1 k-point for the optics, 59 empty bands): 46 s on 4 vCPUs (Intel Xeon).", "Together these used 21 vCPU-minutes."]}}